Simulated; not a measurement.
{"formula": "BiOSe", "space_group": "I4/mmm", "property": "relaxed structure and formation energy", "method": {"name": "r²SCAN", "program": "dft", "known_error": "On oxides and halides in our tests, it missed measured formation enthalpies by 0.07 eV per atom and volumes by 1% on average. Its competing phases and elements may have used one too. Put on one zero, their energies agreed within 0.13 meV per atom in nine of ten, but about one magnetic run in fifty ended in another state."}, "notes": ["A learned potential took the relaxation's first steps, and DFT finished it. No distortion of lower symmetry was looked for, except any that an order of spins or orbitals brings, so the crystal may be unstable against one.", "The values with spin–orbit coupling rest on a further run, with no atom moved. All the others leave it out. In our tests on four compounds of Pb, formation energies lay 0.12 eV per atom below measured enthalpies on average without the coupling, and 0.03 below with it.", "The hull is built from a list of measured and predicted phases of these elements, in the same method. Most of those were relaxed by a learned potential and then loosely by DFT, which in a few left the potential's cell as it was.", "Without spin–orbit coupling, which lowers free atoms of Tl, Pb, Bi and Po, the cohesive energy is too high.", "The formation energy is relative to rhombohedral Bi, O₂ molecules and trigonal Se.", "Our list of phases has no other structure of this formula, so none was compared.", "Its two gaps alone don't show whether spin–orbit coupling has inverted the bands.", "Without spin–orbit coupling, the gap in r²SCAN of a compound of Pb, Bi or Po can be far wider than the real one, as it is in PbTe and Bi₂Te₃.", "With spin–orbit coupling a gap in r²SCAN is usually too narrow, unless the bands are inverted, so it needn't be nearer the real one than the gap without."], "caution": "Some of these results are doubtful; see the notes after them.", "values": {"formation_energy_eV_per_atom": -0.834, "energy_above_hull_meV_per_atom": 39, "cohesive_energy_eV_per_atom": 3.38, "band_gap_eV": 0.64, "gap_is_direct": false, "least_direct_gap_eV": 0.85, "density_g_per_cm3": 8.14, "volume_Å3_per_atom": 20.66, "magnetic_order": "none", "formation_energy_with_spin_orbit_eV_per_atom": -0.69, "band_gap_with_spin_orbit_eV": 0.51, "least_direct_gap_with_spin_orbit_eV": 0.62, "dimensions_of_bonding": 3, "is_polar": false, "nearest_neighbours_Å": {"Se–Se": 2.35, "Bi–O": 2.36}, "neighbours": {"Bi": "4 O at 2.36 Å and 4 Se at 3.18 Å", "O": "4 Bi at 2.36 Å", "Se": "1 Se at 2.35 Å and 4 Bi at 3.18 Å"}, "shortest_distances_of_other_pairs_Å": {"Bi–Bi": 3.77}, "lowest_mixture_of_other_formulas": [{"formula": "Bi2O2Se", "space_group": "I4/mmm", "share_of_atoms": 0.833, "formation_energy_eV_per_atom": -1.048, "structure_is_from": "the Materials Project"}, {"formula": "Se", "share_of_atoms": 0.167}], "energy_above_that_mixture_meV_per_atom": 39}, "structure": {"cell": {"a": 3.994, "c": 15.541}, "sites": [["Bi", "4e", 0, 0, 0.1694], ["O", "4d", 0, 0.5, 0.25], ["Se", "4e", 0, 0, 0.4245]], "relaxed_in": "r²SCAN", "before_relaxation": {"source": "a calculated one from the Alexandria database", "space_group": "I4/mmm", "cell": {"a": 4.025, "c": 15.686}, "sites": [["Bi", "4e", 0, 0, 0.1692], ["O", "4d", 0, 0.5, 0.25], ["Se", "4e", 0, 0, 0.4244]]}}, "notes_on_the_results": {"notes": ["With a gap as narrow as this crystal's, r²SCAN can put the wrong valley lowest, as it does in Ge.", "In a separate calculation of its elastic constants at 0 K, a strain lowered the structure's energy, so it came out mechanically unstable. These values are for it undistorted.", "The relaxed crystal is itself among the listed phases, one from Alexandria.", "No moments survive from a start with parallel spins.", "The band gap is indirect, from a point near k = (0.45, 0, 0.06) to a point near k = (0, 0, 0.27). The least direct gap lies at a point near k = (0.26, 0.24, 1). Here k is in the reciprocal axes of the conventional cell."]}, "run_times": {"relaxation_and_ground_state": ["The learned potential PET-MAD, first guess at the structure, which DFT may not use (6 atoms): 10 s on 4 vCPUs (Intel Xeon).", "r²SCAN single point, 2 runs (6 atoms): 4 s (100 k-points) and 5 s (64 k-points, spin-polarised) on 4 vCPUs (AMD EPYC).", "r²SCAN relaxation, 2 runs (6 atoms): 7 s (144 k-points, 6 steps) and 8 s (400 k-points, 3 steps) on 4 vCPUs (AMD EPYC).", "r²SCAN single point with band energies, 3 runs (6 atoms, 243 k-points): from 4 s (bands at 40 k-points) to 10 s (bands at 127 k-points) on 4 vCPUs (AMD EPYC), summing to 18 s.", "r²SCAN+SOC single point with band energies (6 atoms, 100 k-points, bands at 12 k-points): 8 s on 4 vCPUs (AMD EPYC).", "r²SCAN+SOC single point with band energies (6 atoms, 100 k-points, with a search for the band edges over many further k-points): 6 s on 16 vCPUs (AMD EPYC).", "Together these used 5.6 vCPU-minutes."]}}